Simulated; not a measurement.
{"formula": "Ag4In3Sn", "space_group": "Pmm2", "property": "relaxed structure and formation energy", "method": {"name": "r²SCAN", "program": "dft", "known_error": "On alloys and other crystals with few anions or none in our tests, it missed measured formation enthalpies by 0.05 eV per atom and volumes by 1.5% on average. Its competing phases and elements may have used any of our builds. Put on one zero, their energies agreed within 0.13 meV per atom in nine of ten, but about one magnetic run in fifty ended in another state."}, "notes": ["A learned potential took the relaxation's first steps, and DFT finished it. No distortion of lower symmetry was looked for, except any that an order of spins or orbitals brings, so the crystal may be unstable against one.", "The values with spin–orbit coupling rest on a further run, with no atom moved. All the others leave it out.", "The hull is built from a list of measured and predicted phases of these elements, in the same method. Most of those were relaxed by a learned potential and then loosely by DFT, which in a few left the potential's cell as it was.", "In our tests the cohesive energies of 22 transition metals missed by 0.4 eV per atom on average, and a compound carries its elements' errors in proportion.", "The states at the Fermi level are averaged over about 0.1 eV.", "A label such as Ag1 counts that element's sites, in the structure's order.", "The formation energy is relative to fcc Ag, tetragonal In and grey Sn.", "Our list of phases has no other structure of this formula, so none was compared.", "r²SCAN puts grey tin, the reference for Sn, about 0.1 eV per atom too far below white tin, the metal (against the real difference in Mehl et al., arXiv:2010.07168). So a metal's formation energy can be about 0.1 eV too high for each Sn atom, as our fit to measured intermetallics also finds, with a wide scatter. That changes its energy above the hull only where elemental Sn is a competing phase."], "structure": {"cell": {"a": 3.546, "b": 4.53, "c": 10.615}, "sites": [["Ag", "1a", 0, 0, 0], ["Ag", "1b", 0, 0.5, 0.1635], ["Ag", "1c", 0.5, 0, 0.5009], ["Ag", "1d", 0.5, 0.5, 0.6611], ["In", "1a", 0, 0, 0.7301], ["In", "1b", 0, 0.5, 0.4299], ["In", "1c", 0.5, 0, 0.2345], ["Sn", "1d", 0.5, 0.5, 0.9299]], "relaxed_in": "r²SCAN", "before_relaxation": {"source": "a guess, made by putting other elements into another crystal's structure, and relaxing or resizing it with learned potentials", "space_group": "Pmm2", "cell": {"a": 3.375, "b": 4.706, "c": 10.615}, "sites": [["Ag", "1a", 0, 0, 0], ["Ag", "1b", 0, 0.5, 0.1571], ["Ag", "1c", 0.5, 0, 0.4993], ["Ag", "1d", 0.5, 0.5, 0.6534], ["In", "1a", 0, 0, 0.732], ["In", "1b", 0, 0.5, 0.4227], ["In", "1c", 0.5, 0, 0.2332], ["Sn", "1d", 0.5, 0.5, 0.9215]]}}, "values": {"formation_energy_eV_per_atom": 0.016, "energy_above_hull_meV_per_atom": 68, "cohesive_energy_eV_per_atom": 2.73, "band_gap_eV": 0.0, "states_at_fermi_level_per_eV_per_atom": 0.29, "unenhanced_sommerfeld_coefficient_mJ_per_K2_per_mol_of_atoms": 0.69, "density_g_per_cm3": 8.71, "volume_Å3_per_atom": 21.32, "magnetic_order": "none", "formation_energy_with_spin_orbit_eV_per_atom": 0.016, "band_gap_with_spin_orbit_eV": 0.0, "states_at_fermi_level_with_spin_orbit_per_eV_per_atom": 0.29, "dimensions_of_bonding": 3, "is_polar": true, "nearest_neighbours_Å": {"Ag–Ag": 2.83, "Ag–In": 2.83, "Ag–Sn": 2.85}, "neighbours": {"Ag1": "2 Ag at 2.85 Å, 3 In (1 at 2.86 and 2 at 3.06 Å) and 4 Sn at 2.97 Å", "Ag2": "5 In (1 at 2.83 and 4 at 2.97 Å), 2 Ag at 2.85 Å and 2 Sn at 3.05 Å", "Ag3": "7 In (1 at 2.83, 4 at 2.97 and 2 at 3.01 Å) and 2 Ag at 2.83 Å", "Ag4": "2 Ag at 2.83 Å, 1 Sn at 2.85 Å and 6 In (4 at 2.97 and 2 at 3.03 Å)", "In1": "7 Ag (1 at 2.86, 4 at 2.97 and 2 at 3.01 Å), 2 In at 3.55 Å and 4 Sn at 3.57 Å", "In2 and In3": "7 Ag at 2.83 to 3.06 Å and 6 In at 3.55 Å", "Sn": "7 Ag (1 at 2.85, 4 at 2.97 and 2 at 3.05 Å), 2 Sn at 3.55 Å and 4 In at 3.57 Å"}, "lowest_mixture_of_other_formulas": [{"formula": "Ag3In", "space_group": "Pmmn", "share_of_atoms": 0.5, "formation_energy_eV_per_atom": -0.054, "structure_is_by_analogy": true}, {"formula": "AgIn2", "space_group": "Fm-3m", "share_of_atoms": 0.375, "formation_energy_eV_per_atom": -0.066, "structure_is_by_analogy": true}, {"formula": "Sn", "share_of_atoms": 0.125}], "energy_above_that_mixture_meV_per_atom": 68}, "notes_on_the_results": {"notes": ["The AgIn₂ in the mixture lies 19 meV per atom below a measured form, which is in space group I4/mcm (COD 1509415).", "No lower state came from starting with parallel spins."]}, "run_times": {"relaxation_and_ground_state": ["The learned potential PET-MAD, first guess at the structure, which DFT may not use (8 atoms): 13 s on 4 vCPUs (AMD EPYC).", "r²SCAN single point, 5 runs (8 atoms): from 12 s (210 k-points, light settings) to 32 s (528 k-points) on 4 vCPUs (AMD EPYC), summing to 98 s.", "r²SCAN relaxation, 2 runs (8 atoms): 16 s (240 k-points, 7 steps) and 17 s (528 k-points, 4 steps) on 16 vCPUs (AMD EPYC).", "r²SCAN single point with band energies (8 atoms, 252 k-points, bands at 246 k-points): 15 s on 16 vCPUs (AMD EPYC).", "r²SCAN single point with density of states (8 atoms, 120 k-points, 960-point k-mesh for the density of states): 32 s on 4 vCPUs (AMD EPYC).", "r²SCAN+SOC single point with density of states (8 atoms, 120 k-points, 960-point k-mesh for the density of states): 31 s on 16 vCPUs (AMD EPYC).", "Together these used 31 vCPU-minutes."]}}